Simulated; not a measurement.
{"formula": "SrMo(BO3)2", "space_group": "R-3", "property": "electronic permittivity and Born charges", "method": {"name": "HSE06 perturbation theory, with the ions held, on the structure from r²SCAN+U (U = 2.7 eV on Mo), in its magnetic order", "program": "dft", "known_error": "In our tests of HSE06 on 15 magnetic insulators, beside four in which it gave no value or didn't finish, the electronic permittivity was typically 6% from the measured one, and no crystal's mean error was much over 10%, except in two compounds of Eu, whose values were 20 and 51% too high, but no tested crystal had a moment on a 4d or 5d metal."}, "notes": ["The indices and the reflectance, at normal incidence, hold well below the gap and above the vibrations, and the polarisability is by Clausius and Mossotti's relation. A single permittivity is a mean over directions, and the single index and the reflectance follow from the mean electronic permittivity. The principal indices are listed lowest first, and the birefringence is their spread.", "Tensors have x along a and y in the plane of a and b, and a Born tensor is that of the atom at its site's listed position, with a row for each direction of the field.", "The structure's stability wasn't tested in HSE06.", "The remaining notes are on the crystal's structure and ground state.", "The gap in r²SCAN+U may be too narrow, but a U on Mo or W can also open a gap in a crystal that is really a metal.", "r²SCAN+U can choose the wrong magnetic order, or give one to a crystal that really has none."], "caution": "Some of these results are doubtful; see the notes after them.", "values": {"electronic_permittivity": 3.49, "refractive_index": 1.87, "principal_refractive_indices": [1.732, 1.931, 1.931], "birefringence": 0.199, "reflectance_below_the_gap": 0.091, "electronic_polarisability_Å3_per_formula_unit": 12.7, "electronic_permittivity_tensor": [[3.73, 0, 0], [0, 3.73, 0], [0, 0, 3.0]], "born_charges_e": [{"site": "Sr", "mean": 2.67, "tensor": [[2.43, -0.08, 0], [0.08, 2.43, 0], [0, 0, 3.15]]}, {"site": "Mo", "mean": 4.88, "tensor": [[5.35, -0.43, 0], [0.43, 5.35, 0], [0, 0, 3.95]]}, {"site": "B", "mean": 2.49, "tensor": [[3.4, 0.66, 0], [-0.66, 3.4, 0], [0, 0, 0.66]]}, {"site": "O", "mean": -2.09, "tensor": [[-2.81, -0.98, -0.79], [-0.71, -2.05, -0.05], [-0.56, 0.05, -1.4]]}]}, "structure": {"cell": {"a": 4.938, "c": 16.734}, "sites": [["Sr", "3a", 0, 0, 0], ["Mo", "3b", 0, 0, 0.5], ["B", "6c", 0, 0, 0.2363], ["O", "18f", 0.034, 0.4151, 0.9053]], "relaxed_in": "r²SCAN+U (U = 2.7 eV on Mo)", "starting_structure": "a calculated one from the Alexandria database"}, "ground_state": {"method": "r²SCAN+U", "program": "dft", "energy_above_hull_meV_per_atom": 39, "magnetic_order": "ferromagnetic", "kind_of_order_is_decided_in_this_method": false}, "notes_on_the_results": {"notes": ["Where the gap without exact exchange is narrow or closed, as it is here, HSE06's electronic permittivity can be far off.", "The remaining notes are on the crystal's structure and ground state.", "The magnetic order is undecided, since the lowest states are too close to rank with confidence.", "The gap depends on the order: in r²SCAN+U and on the same k-points, another state, with opposed spins and no net moment, has a gap that is 0.10 eV wider."]}, "run_times": {"this_property": ["HSE06 single point (10 atoms, 50 k-points, spin-polarised): 27 s on 16 vCPUs (Intel Xeon).", "HSE06 DFPT permittivity and Born charges with their ground state (10 atoms, 50 k-points, further k-points of its own for the field's response, spin-polarised): 1.8 min on 16 vCPUs (Intel Xeon).", "Together these used 35 vCPU-minutes."]}}